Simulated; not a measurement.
{"formula": "CsHgRhF6", "space_group": "P312", "property": "effective masses", "method": {"name": "r²SCAN without spin–orbit coupling or phonons, as the bare bands' conductivity masses, averaged over each edge's carriers at 300 K", "program": "The DFT code and BoltzTraP2 26.3.1"}, "notes": ["A carrier's mass is the harmonic mean over directions.", "The distance to the next band is the least at one k-point, among the states within 0.1 eV of the edge.", "A density-of-states mass gives the effective density of states at 300 K, and can lie under the conductivity mass where a band isn't parabolic.", "Spin–orbit coupling on its heavy atoms can change the masses markedly.", "Values are capped at 50 mₑ. A heavier mass is only rough, and the interpolation's noise can make it far too light.", "Coordinates of k are in the reciprocal axes of the conventional cell.", "The remaining notes are on the crystal's structure and ground state.", "In our tests on compounds of Rh, Ir, Pd, Pt or Au with oxygen or a halogen, the gap in r²SCAN was typically 30 to 50% narrower than HSE06's, which may itself be too wide.", "With spin–orbit coupling a gap in r²SCAN is usually too narrow, so it needn't be nearer the real one than the gap without."], "caution": "Some of these results are doubtful; see the notes after them.", "structure": {"cell": {"a": 5.84, "c": 6.281}, "sites": [["Cs", "1a", 0, 0, 0], ["Hg", "1d", "1/3", "2/3", 0.5], ["Rh", "1f", "2/3", "1/3", 0.5], ["F", "6l", 0.3909, 0.0448, 0.674]], "relaxed_in": "r²SCAN", "starting_structure": "a calculated one from the Alexandria database"}, "values": {"electron_mass_mₑ": 1.2, "electron_masses_by_direction_mₑ": {"in the ab plane": 1.1, "along c": 1.4}, "electron_density_of_states_mass_mₑ": 1.1, "effective_density_of_conduction_states_at_300_K_per_cm3": 3e+19, "conduction_bottom_at": "Γ", "distance_to_the_next_conduction_band_eV": 0.85, "hole_mass_mₑ": "over 50", "hole_masses_by_direction_mₑ": {"in the ab plane": 38, "along c": "over 50"}, "hole_density_of_states_mass_mₑ": 44, "effective_density_of_valence_states_at_300_K_per_cm3": 7.3e+21, "valence_top_at": "L", "distance_to_the_next_valence_band_eV": 0.0}, "ground_state": {"method": "r²SCAN", "program": "dft", "energy_above_hull_meV_per_atom": 6, "magnetic_order": "none"}, "notes_on_the_results": {"notes": ["Holes, whose edge lies at L: 38.1 mₑ in the ab plane and 150 along c, with a harmonic mean of 51. Their density-of-states mass, with all bands and valleys, is 44.1 mₑ. At the edge's own wavevector, the next band lies 0.04 eV lower. Among the states within 0.1 eV of the edge, that vertical distance falls to zero.", "HSE06 puts the valence top near k = (0.5, −0.25, 0.25), so the holes' masses may differ from these.", "The gap of these bands, 2.01 eV, is well under HSE06's with spin–orbit coupling, 3.43, but HSE06 can overstate the gaps of such compounds, so either may be the nearer."], "on_the_method": {"known_error": "We have no test on bands as narrow as its holes', whose masses depend strongly on the functional, and whose real carriers often hop as small polarons."}}, "run_times": {"this_property": ["r²SCAN single point with band energies, 3 runs (9 atoms, 4×4×4 k-mesh): from 11 s (bands at 6 k-points) to 26 s (bands at 69 k-points) on 4 vCPUs (Intel Xeon), summing to 53 s.", "r²SCAN single point with band energies, 2 runs (9 atoms, 4×4×4 k-mesh, bands at 320 k-points): 9 to 12 s each on 16 vCPUs (AMD EPYC).", "BoltzTraP2, band interpolation and Boltzmann transport (9 atoms, 4 bands, 79 irreducible k-points): 5 s on 4 vCPUs (AMD EPYC).", "Together these used 9.5 vCPU-minutes."]}}